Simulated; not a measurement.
{"formula": "V5Ru4Pt", "space_group": "P4/mmm", "property": "electric field gradients and quadrupole couplings", "method": {"name": "r²SCAN", "program": "dft", "known_error": "These runs use the DFT code's usual PAW data, as the ground state did."}, "notes": ["The gradients are for atoms at rest. Vzz is the tensor's principal value of largest size. A coupling is the size of eQVzz/h, for the isotope's tabulated quadrupole moment Q (Stone, IAEA, INDC(NDS)-0833, 2021). A site's number counts its element's sites in the structure's order.", "Spin–orbit coupling is left out, which can move the gradients at and beside Pt. In our tests it moved some heavy elements' by next to nothing, and Bi's in Bi₂Se₃ by over half.", "We haven't compared a gradient at Pt with measurement, so the known error doesn't cover it.", "The gradients are those of the magnetic state, whose order, uneven filling of the orbitals or slight distortion can give a site a gradient or an asymmetry that the structure's symmetry forbids. Where it makes a site's atoms differ, the largest is given. An NQR line leaves out the hyperfine field of that order, which would split it.", "The remaining notes are on the crystal's structure and ground state.", "r²SCAN can give a metal moments that are too large, or that the real one lacks, and can choose the wrong order."], "caution": "The crystal's structure or ground state is in some doubt; see the notes after the results.", "structure": {"cell": {"a": 2.903, "c": 16.363}, "sites": [["V", "1a", 0, 0, 0], ["V", "2g", 0, 0, 0.1921], ["V", "2g", 0, 0, 0.3878], ["Ru", "2h", 0.5, 0.5, 0.0951], ["Ru", "2h", 0.5, 0.5, 0.278], ["Pt", "1d", 0.5, 0.5, 0.5]], "relaxed_in": "r²SCAN", "starting_structure": "a calculated one from the Alexandria database"}, "values": {"sites": {"V1": {"Vzz_1e21_V_per_m2": 1.01, "asymmetry": 0.0, "isotope": "51V", "quadrupole_coupling_size_MHz": 1.27, "highest_NQR_line_MHz": 0.272}, "V2": {"Vzz_1e21_V_per_m2": 0.86, "asymmetry": 0.0, "isotope": "51V", "quadrupole_coupling_size_MHz": 1.08, "highest_NQR_line_MHz": 0.232}, "V3": {"Vzz_1e21_V_per_m2": 2.72, "asymmetry": 0.0, "isotope": "51V", "quadrupole_coupling_size_MHz": 3.42, "highest_NQR_line_MHz": 0.732}, "Ru1": {"Vzz_1e21_V_per_m2": 4.85, "asymmetry": 0.01, "isotope": "101Ru", "quadrupole_coupling_size_MHz": 54.0, "highest_NQR_line_MHz": 16.2}, "Ru2": {"Vzz_1e21_V_per_m2": 0.71, "asymmetry": 0.14, "isotope": "101Ru", "quadrupole_coupling_size_MHz": 7.86, "highest_NQR_line_MHz": 2.35}, "Pt": {"Vzz_1e21_V_per_m2": -5.27, "asymmetry": 0.02, "Vzz_axis": "along c"}}}, "ground_state": {"method": "r²SCAN", "program": "dft", "energy_above_hull_meV_per_atom": 77, "magnetic_order": "ferrimagnetic", "kind_of_order_is_decided_in_this_method": false}, "notes_on_the_results": {"notes": ["By Löwdin's projections in the DFT code, Pt's d orbitals hold 8.96 electrons, and dxy + dx²−y² − (dxz + dyz)/2 − dz² is −0.04, with z along the axis of Vzz. These counts move charge from anions to cations, so they compare only between sites with like neighbours, and to about 0.03 electron. A positive imbalance makes Vzz more positive, but uneven p orbitals, which aren't counted, often outweigh it.", "The gradient at Pt is what is left of large parts that cancel.", "At V1, V2, V3, Ru1 and Ru2, a coarser mesh of k-points may change the gradient by up to a quarter, or by 0.04 × 10²¹ V/m² where it is small.", "The remaining notes are on the crystal's structure and ground state.", "The magnetic order is undecided, since the runs disagree on how the lowest states rank.", "Against the structure on which the magnetic orders were first compared, the lowest one's relaxation shifts atoms by up to 0.13 Å."]}, "run_times": {"this_property": ["r²SCAN single point with electric field gradients (20 atoms, 676 k-points, spin-polarised): 4.5 min on 16 vCPUs (Intel Xeon).", "r²SCAN single point with electric field gradients on a coarser k-mesh as a check (20 atoms, 324 k-points, spin-polarised): 6.8 min on 4 vCPUs (Intel Xeon).", "r²SCAN single point (20 atoms, 324 k-points, spin-polarised): 62 s on 16 vCPUs (AMD EPYC).", "Together these used 1.9 vCPU-hours."]}}